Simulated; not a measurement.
{"formula": "AcPd4H6", "space_group": "P1", "property": "plasma frequency and Fermi velocity", "method": {"name": "r²SCAN", "program": "The DFT code and BoltzTraP2 26.3.1", "known_error": "In our tests on 28 metals, its plasma frequencies missed the measured ones by 13% in the median and were mostly too high, most of all in the magnets Fe and FeSn, at 1.7 and 2.6 times the measured."}, "notes": ["BoltzTraP2 interpolated the bands from 926 irreducible k-points. The sums over the Fermi surface are at 300 K, without spin–orbit coupling. The plasma frequency is Drude's, unscreened. All electrons are taken to have one mean free path λ, which isn't calculated. Correlations that make electrons heavier are left out."], "values": {"plasma_frequency_eV": 3.15, "rms_fermi_velocity_1e5_m_per_s": 6.1, "resistivity_times_mean_free_path_1e-16_ohm_m2": 31.2, "lowest_plasma_frequency_eV": 2.66, "highest_plasma_frequency_eV": 3.6, "resistivity_times_mean_free_path_along_best_axis_1e-16_ohm_m2": 23.7, "resistivity_times_mean_free_path_along_worst_axis_1e-16_ohm_m2": 44.4}, "structure": {"cell": {"a": 5.162, "b": 5.362, "c": 5.265, "alpha": 95.53, "beta": 106.74, "gamma": 113.75}, "sites": [["Ac", "1a", 0, 0, 0], ["Pd", "1a", 0.2408, 0.5594, 0.7973], ["Pd", "1a", 0.441, 0.7261, 0.3738], ["Pd", "1a", 0.5701, 0.2705, 0.6362], ["Pd", "1a", 0.7969, 0.4412, 0.2298], ["H", "1a", 0.0743, 0.5483, 0.0531], ["H", "1a", 0.149, 0.4317, 0.4458], ["H", "1a", 0.4324, 0.9332, 0.6897], ["H", "1a", 0.5107, 0.4202, 0.9283], ["H", "1a", 0.5969, 0.0729, 0.3349], ["H", "1a", 0.718, 0.5972, 0.515]], "relaxed_in": "r²SCAN", "starting_structure": "a calculated one from the Alexandria database"}, "ground_state": {"method": "r²SCAN", "program": "dft", "energy_above_hull_meV_per_atom": 3, "magnetic_order": "none"}, "notes_on_the_results": {"notes": ["The plasma frequency is 3.60 eV at 16° from the normal to the ab plane, 3.11 at 14° from [1−10] and 2.66 at 20° from [110], with a root mean square of 3.15. On their own k-mesh, these sums have 0.11 states per eV and atom at the Fermi level.", "The resistivity times λ is 23.7 × 10⁻¹⁶ Ω m² at 18° from [111], 31.7 at 15° from [1−11] and 44.4 at 18° from [11−1], with a harmonic mean of 31.2."]}, "run_times": {"this_property": ["r²SCAN single point with band energies, 3 runs (11 atoms, 392 k-points): from 45 s (bands at 320 k-points) to 1.7 min (bands at 926 k-points) on 16 vCPUs (Intel Xeon), summing to 3.5 min.", "BoltzTraP2, band interpolation and Boltzmann transport, 2 runs (11 atoms, 3 bands): 3 s (325 irreducible k-points) and 4 s (926 irreducible k-points) on 4 vCPUs (AMD EPYC).", "Together these used 56 vCPU-minutes."]}}